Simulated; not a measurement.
{"formula": "Sr3PbBr6Cl2", "space_group": "C2/m", "property": "relaxed structure and formation energy", "method": {"name": "r²SCAN+rVV10", "program": "dft"}, "notes": ["A learned potential took the relaxation's first steps, and DFT finished it. No distortion of lower symmetry was looked for, except any that an order of spins or orbitals brings, so the crystal may be unstable against one.", "The values with spin–orbit coupling rest on a further run, with no atom moved. All the others leave it out. In our tests on four compounds of Pb, formation energies lay 0.12 eV per atom below measured enthalpies on average without the coupling, and 0.03 below with it.", "The hull is built from a list of measured and predicted phases of these elements, in the same method. Most of those were relaxed by a learned potential and then loosely by DFT, which in a few left the potential's cell as it was.", "Without spin–orbit coupling, which lowers free atoms of Tl, Pb, Bi and Po, the cohesive energy is too high.", "A label such as Sr1 counts that element's sites, in the structure's order.", "Our list of phases has no other structure of this formula, so none was compared.", "Without spin–orbit coupling, the gap in r²SCAN+rVV10 of a halide of Tl or Pb is typically about 10% too narrow.", "With spin–orbit coupling a gap in r²SCAN+rVV10 is usually too narrow, so it needn't be nearer the real one than the gap without."], "values": {"formation_energy_eV_per_atom": -2.14, "energy_above_hull_meV_per_atom": 86, "cohesive_energy_eV_per_atom": 3.84, "band_gap_eV": 4.18, "gap_is_direct": false, "least_direct_gap_eV": 4.29, "density_g_per_cm3": 4.0, "volume_Å3_per_atom": 35.3, "magnetic_order": "none", "formation_energy_with_spin_orbit_eV_per_atom": -2.115, "band_gap_with_spin_orbit_eV": 3.46, "least_direct_gap_with_spin_orbit_eV": 3.58, "dimensions_of_bonding": 3, "is_polar": false, "nearest_neighbours_Å": {"Sr–Cl": 2.91, "Pb–Br": 3.01}, "neighbours": {"Sr1": "2 Cl at 2.91 Å and 4 Br at 3.06 Å [SrCl₂Br₄ octahedron, angles 84 to 96°]", "Sr2": "2 Cl at 2.91 Å and 4 Br (2 at 3.02 and 2 at 3.04 Å) [SrCl₂Br₄ octahedron, angles 83 to 97°]", "Pb": "6 Br (2 at 3.01 and 4 at 3.03 Å) [PbBr₆ octahedron, angles 86 to 94°]", "Br1": "1 Pb at 3.01 Å and 2 Sr at 3.02 Å", "Br2": "1 Pb at 3.03 Å and 2 Sr at 3.04 and 3.06 Å", "Cl": "3 Sr at 2.91 Å"}, "lowest_mixture_of_other_formulas": [{"formula": "SrBrCl", "space_group": "Pnma", "share_of_atoms": 0.5, "formation_energy_eV_per_atom": -2.713, "structure_is_from": "our own calculations"}, {"formula": "PbBr2", "space_group": "Pnma", "share_of_atoms": 0.25, "formation_energy_eV_per_atom": -1.055, "structure_is_from": "the Materials Project"}, {"formula": "SrBr2", "space_group": "P4/n", "share_of_atoms": 0.25, "formation_energy_eV_per_atom": -2.424, "structure_is_from": "the Materials Project"}], "energy_above_that_mixture_meV_per_atom": 86}, "structure": {"cell": {"a": 15.092, "b": 8.866, "c": 6.349, "beta": 94.26}, "sites": [["Sr", "2a", 0, 0, 0], ["Sr", "4f", 0.25, 0.25, 0.5], ["Pb", "2d", 0, 0.5, 0.5], ["Br", "4i", 0.3406, 0, 0.7586], ["Br", "8j", 0.0895, 0.25, 0.7611], ["Cl", "4i", 0.1662, 0, 0.2651]], "relaxed_in": "r²SCAN+rVV10", "before_relaxation": {"source": "a calculated one from the Alexandria database", "space_group": "C2/m", "cell": {"a": 15.319, "b": 8.95, "c": 6.568, "beta": 94.37}, "sites": [["Sr", "2a", 0, 0, 0], ["Sr", "4f", 0.25, 0.25, 0.5], ["Pb", "2d", 0, 0.5, 0.5], ["Br", "4i", 0.3409, 0, 0.7483], ["Br", "8j", 0.0897, 0.2493, 0.7574], ["Cl", "4i", 0.1641, 0, 0.2703]]}}, "notes_on_the_results": {"notes": ["Through its 4 Br and 2 Cl, Sr1 shares corners with 8 Sr (Sr–Cl/Br–Sr 128 to 132°) and 4 Pb. Through its 4 Br and 2 Cl, Sr2 shares edges with 2 Sr and 2 Pb, and corners with 4 Sr (Sr–Cl/Br–Sr 128 to 132°). Through its 6 Br, Pb shares edges with 4 Sr, and corners with 4 Sr.", "The formation energy is relative to fcc Sr (ferromagnetic in r²SCAN+rVV10, unlike the real metal; the moments lower that metal by about 8 meV per Sr atom), fcc Pb, solid Br₂ and Cl₂ molecules.", "No moments survive from a start with parallel spins.", "The band gap is indirect, from the zone-boundary point k = (1, 0, −0.5) to the zone-boundary point k = (0, 0, 0.5). The least direct gap lies at the zone-boundary point k = (1, 0, −0.5). Here k is in the reciprocal axes of the conventional cell."], "on_the_method": {"known_error": "On compounds with a large volume per atom in our tests, it missed measured formation enthalpies by 0.06 eV per atom and volumes by 1.7% on average. Its competing phases and elements may have used any of our builds. Put on one zero, their energies agreed within 0.13 meV per atom in nine of ten, but about one magnetic run in fifty ended in another state."}}, "run_times": {"relaxation_and_ground_state": ["The learned potential PET-MAD, first guess at the structure, which DFT may not use (12 atoms): 15 s on 4 vCPUs (AMD EPYC).", "r²SCAN+rVV10 single point, 2 runs (12 atoms): 10 s (18 k-points) and 17 s (24 k-points, spin-polarised) on 4 vCPUs (Intel Xeon).", "r²SCAN+rVV10 relaxation, 2 runs (12 atoms): 9 s (90 k-points, 2 steps) and 10 s (24 k-points, 6 steps) on 16 vCPUs (Intel Xeon).", "r²SCAN+rVV10 single point with band energies, 2 runs (12 atoms, 24 k-points): 16 s (bands at 65 k-points) and 16 s (bands at 31 k-points) on 16 vCPUs (Intel Xeon).", "r²SCAN+rVV10 single point with band energies (12 atoms, 24 k-points, bands at 15 k-points): 13 s on 4 vCPUs (Intel Xeon).", "r²SCAN+rVV10+SOC single point with band energies, 2 runs (12 atoms, 18 k-points): 14 s (with a search for the band edges over many further k-points) and 16 s (bands at 11 k-points) on 16 vCPUs (Intel Xeon).", "Together these used 25 vCPU-minutes."]}}